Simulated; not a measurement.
{"material": "amorphous Si₅₂B₃₄Mg₁₄ oxide", "family": "silicate glasses and oxynitrides", "design": {"base": "Si", "second": "B", "second_percent": 34, "third": "Mg", "third_percent": 14, "fourth": null, "fourth_percent": 0, "nitrogen": 0}, "nominal_atomic_percent": {"B": 12.64, "Mg": 5.2, "O": 62.83, "Si": 19.33}, "method": "One cell of this glass, which learned potentials quenched from the melt and DFT then relaxed. One cell's values scatter about the glass's. Springs kept the hot anions from pairing. So fast a quench leaves more disorder than a real glass has, and the composition may really crystallise or unmix. VASP then calculated the cells in r²SCAN+rVV10 at one k-point, without spin. A cell counts as relaxed if no force is over 0.15 eV/Å. A learned potential proposes how the ions follow a strain or a field, and directions in which it slides are pinned. That can leave one cell's modulus a fifth too high. The moduli are Voigt's averages, an upper bound. Neighbours are counted within 1.32 times the cation's usual distance to its three nearest anions, and their means are over the cations. The mean bond length averages each kind of bond's median. The formation energy is from the elements' crystals and molecules, whose runs had their own cutoff and k-meshes, with no correction. The electrons' responses are plain r²SCAN's. The spectrum is of independent electrons on a finer mesh, with the empty bands raised by HSE06's shift. Tauc's line is fitted where α is 30,000 to 200,000 per cm, and no gap is given where it ends well below the cells' lowest transitions. The index is at 633 nm, from ε∞ in a finite field, with that spectrum's dispersion.", "check_against_measurements": {"summary": "Against measurements on dense films and bulk glasses of oxides and oxynitrides, this method's mean error, and its root-mean-square error in a change, were: density 1% low and 5% (45 cases); Young's modulus 18% low and 21% (29 cases); index 1% high and 3% (34 cases); dielectric constant κ 3% low and 37% (76 cases); Tauc gap 13% low and 23% (31 cases, and 1 with no value). Over amorphous materials of all sorts, they were 1% high and 2% for 50 bond lengths, and 1% high and 13% for 53 coordination numbers. No formation energy or thermal conductivity was compared.", "properties": {"density": {"bar": "met", "least_change_taken_as_resolved": "12%"}, "Young's modulus": {"bar": "missed, with an error in a change of 21% (23% among films), against a bar of 11% and 64% for predicting no change", "least_change_taken_as_resolved": "26%"}, "refractive index": {"bar": "missed, with an error in a change of 4.1% among films, against a bar of 3.5% and 19% for predicting no change", "least_change_taken_as_resolved": "7%"}, "dielectric constant κ": {"bar": "missed, with an error in a change of 37% (45% among films), against a bar of 15% and 90% for predicting no change", "least_change_taken_as_resolved": "57%"}, "Tauc gap": {"bar": "missed, with an error in a change of 23%, against a bar of 9% and 39% for predicting no change", "least_change_taken_as_resolved": "26%"}, "mean bond length": {"bar": "missed, with an error in a change of 2.7% among films, against a bar of 2% and 22% for predicting no change", "least_change_taken_as_resolved": "4%"}, "mean coordination number": {"bar": "missed, with an error in a change of 13% (15% among films), against a bar of 10% and 69% for predicting no change", "least_change_taken_as_resolved": "17%"}}}, "atoms_in_the_cell": {"B": 14, "Mg": 5, "O": 64, "Si": 19}, "density_g_per_cm3": 2.219, "youngs_modulus_gpa": 45.439, "mean_coordination": 3.684, "mean_bond_length_angstrom": 1.601, "formation_energy_ev_per_atom": -2.813, "static_dielectric_constant": 4.451, "refractive_index": 1.492, "tauc_gap_ev": 7.097, "bulk_modulus_gpa": 33.386, "shear_modulus_gpa": 17.845, "electronic_dielectric_constant": 2.201, "hse06_gap_between_levels_at_gamma_ev": 5.915, "failures": [], "structure_from_the_learned_potential": {"cubic_cell_side_angstrom": 11.108, "positions_angstrom": {"B": [[7.157, 3.478, 2.19], [11.097, 9.896, 1.089], [3.879, 7.346, 7.896], [9.761, 3.702, 10.977], [2.792, 2.171, 2.155], [0.384, 2.333, 1.187], [4.778, 6.681, 0.426], [6.838, 10.05, 4.75], [6.191, 6.712, 7.405], [10.057, 3.16, 7.517], [6.344, 8.375, 0.772], [5.117, 2.115, 1.599], [1.195, 4.964, 3.144], [4.384, 11.107, 9.47]], "Mg": [[3.173, 4.774, 1.356], [6.455, 10.922, 2.395], [5.406, 0.879, 5.994], [8.408, 10.594, 0.332], [0.552, 5.137, 0.016]], "O": [[9.763, 4.999, 10.819], [10.668, 7.311, 3.606], [4.675, 8.536, 3.183], [2.417, 4.824, 3.812], [5.307, 2.848, 6.919], [5.53, 10.374, 9.419], [7.106, 9.227, 3.641], [6.305, 6.697, 4.289], [8.731, 2.791, 10.843], [6.768, 9.625, 0.75], [10.466, 2.596, 6.35], [6.704, 4.691, 2.652], [9.413, 8.628, 6.426], [4.809, 5.454, 10.931], [2.525, 2.881, 5.61], [6.329, 2.751, 1.403], [7.882, 0.597, 9.758], [7.45, 7.173, 7.231], [9.47, 1.317, 4.268], [4.997, 0.818, 1.662], [2.375, 4.917, 10.587], [9.057, 2.586, 8.256], [5.41, 7.775, 11.03], [3.934, 2.932, 1.736], [3.241, 10.623, 10.008], [6.688, 7.48, 1.805], [3.117, 9.103, 1.068], [6.388, 0.157, 4.456], [8.697, 5.671, 4.167], [6.936, 9.478, 5.978], [0.509, 9.263, 7.721], [6.61, 0.69, 7.472], [4.191, 4.916, 5.658], [0.04, 4.778, 3.859], [6.717, 4.263, 5.224], [4.335, 1.261, 8.93], [10.471, 6.139, 6.019], [8.259, 0.506, 1.998], [3.619, 6.306, 8.724], [7.8, 9.504, 8.41], [10.197, 11.059, 6.407], [2.103, 7.95, 3.258], [2.849, 8.168, 7.574], [0.528, 9.194, 5.071], [1.751, 2.321, 1.3], [0.933, 0.973, 4.974], [3.891, 6.701, 1.538], [6.008, 5.356, 7.499], [8.391, 3.06, 2.616], [6.581, 2.831, 9.293], [0.245, 9.615, 2.446], [11.051, 3.138, 0.169], [1.053, 10.498, 0.39], [10.654, 1.702, 2.033], [9.972, 9.625, 0.491], [1.726, 5.202, 6.448], [2.796, 1.576, 3.337], [1.745, 8.445, 9.968], [5.139, 7.59, 7.427], [10.683, 4.323, 7.925], [4.159, 3.752, 9.011], [0.668, 6.685, 8.307], [3.581, 0.5, 5.628], [1.282, 5.2, 1.839]], "Si": [[5.167, 2.581, 8.563], [10.54, 1.231, 5.472], [6.912, 10.837, 8.672], [7.92, 8.708, 7.003], [10.752, 9.542, 6.386], [0.596, 8.557, 3.579], [5.543, 4.357, 6.323], [2.295, 9.69, 10.899], [9.161, 1.613, 2.7], [0.327, 5.56, 7.177], [1.435, 8.135, 8.403], [6.197, 7.934, 3.268], [8.07, 2.24, 9.491], [2.499, 1.392, 4.932], [2.669, 4.441, 5.393], [10.233, 5.993, 4.427], [7.152, 5.317, 4.069], [3.704, 5.082, 9.741], [3.38, 8.124, 2.296]]}}, "structure_relaxed_by_dft": {"cubic_cell_side_angstrom": 11.105, "positions_angstrom": {"B": [[7.161, 3.474, 2.167], [11.103, 9.913, 1.106], [3.883, 7.35, 7.894], [9.741, 3.726, 10.996], [2.802, 2.166, 2.171], [0.375, 2.336, 1.198], [4.77, 6.656, 0.435], [6.836, 10.059, 4.743], [6.199, 6.706, 7.383], [10.059, 3.163, 7.523], [6.351, 8.353, 0.764], [5.115, 2.106, 1.577], [1.197, 4.972, 3.136], [4.388, 0.001, 9.486]], "Mg": [[3.152, 4.757, 1.331], [6.435, 10.911, 2.382], [5.395, 0.86, 5.999], [8.401, 10.584, 0.339], [0.536, 5.154, 0.021]], "O": [[9.736, 5.025, 10.845], [10.661, 7.317, 3.62], [4.682, 8.523, 3.176], [2.416, 4.823, 3.809], [5.31, 2.837, 6.907], [5.537, 10.373, 9.431], [7.102, 9.228, 3.636], [6.305, 6.688, 4.287], [8.73, 2.794, 10.847], [6.764, 9.61, 0.746], [10.442, 2.613, 6.339], [6.707, 4.691, 2.626], [9.421, 8.636, 6.418], [4.783, 5.423, 10.941], [2.533, 2.878, 5.606], [6.334, 2.733, 1.39], [7.882, 0.599, 9.765], [7.456, 7.175, 7.206], [9.46, 1.324, 4.263], [4.981, 0.805, 1.621], [2.351, 4.902, 10.561], [9.065, 2.581, 8.267], [5.409, 7.744, 11.035], [3.939, 2.933, 1.736], [3.245, 10.614, 10.016], [6.701, 7.464, 1.807], [3.114, 9.075, 1.069], [6.372, 0.168, 4.444], [8.691, 5.665, 4.157], [6.952, 9.495, 5.974], [0.508, 9.282, 7.73], [6.6, 0.694, 7.481], [4.197, 4.916, 5.65], [0.04, 4.779, 3.851], [6.705, 4.236, 5.188], [4.336, 1.268, 8.954], [10.461, 6.123, 6.018], [8.24, 0.493, 2.003], [3.627, 6.316, 8.736], [7.808, 9.506, 8.405], [10.202, 11.073, 6.405], [2.097, 7.934, 3.267], [2.847, 8.175, 7.581], [0.541, 9.2, 5.081], [1.744, 2.338, 1.337], [0.925, 0.998, 4.953], [3.885, 6.68, 1.553], [6.025, 5.346, 7.473], [8.398, 3.058, 2.593], [6.584, 2.834, 9.283], [0.25, 9.624, 2.463], [11.04, 3.166, 0.199], [1.075, 10.518, 0.418], [10.637, 1.67, 2.011], [9.981, 9.647, 0.495], [1.73, 5.202, 6.447], [2.831, 1.558, 3.345], [1.732, 8.456, 9.975], [5.14, 7.58, 7.408], [10.697, 4.32, 7.937], [4.165, 3.762, 8.978], [0.67, 6.696, 8.296], [3.566, 0.485, 5.65], [1.281, 5.226, 1.831]], "Si": [[5.17, 2.578, 8.552], [10.531, 1.248, 5.466], [6.916, 10.835, 8.679], [7.928, 8.71, 6.997], [10.755, 9.554, 6.389], [0.598, 8.56, 3.591], [5.548, 4.343, 6.307], [2.297, 9.69, 10.909], [9.151, 1.601, 2.692], [0.328, 5.56, 7.178], [1.43, 8.147, 8.407], [6.206, 7.926, 3.265], [8.072, 2.241, 9.495], [2.499, 1.386, 4.937], [2.673, 4.441, 5.389], [10.225, 5.988, 4.423], [7.148, 5.306, 4.053], [3.691, 5.074, 9.727], [3.376, 8.105, 2.306]]}}, "run_times": ["melt and quench on the learned potential PET-MAD-S 1.6 (with VASP's single points, to correct its pressure), 6 runs (97 to 102 atoms): 6,387 to 7,023 s each on 4 vCPUs (AMD EPYC).", "r²SCAN+rVV10 relaxation in VASP, 6 runs (97 to 102 atoms): 212 to 737 s each on 16 vCPUs (AMD EPYC, Intel Xeon).", "r²SCAN response to a field in VASP, 4 runs (97 to 102 atoms): 630 to 1,259 s each on 16 vCPUs (AMD EPYC, Intel Xeon).", "r²SCAN+rVV10 force constants in VASP, 4 runs (97 to 102 atoms): 405 to 992 s each on 16 vCPUs (AMD EPYC).", "r²SCAN+rVV10 elastic constants in VASP, 6 runs (97 to 102 atoms): 483 to 1,177 s each on 16 vCPUs (AMD EPYC, Intel Xeon).", "HSE06 levels in VASP, 4 runs (97 to 102 atoms): 94 to 163 s each on 16 vCPUs (AMD EPYC, Intel Xeon).", "r²SCAN optical spectrum in VASP, 4 runs (97 to 102 atoms): 259 to 690 s each on 16 vCPUs (AMD EPYC, Intel Xeon).", "r²SCAN response to a field in VASP (again, by damped steps, as the Born charges had missed their sum rule), 2 runs (97 to 102 atoms): 1,918 to 2,398 s each on 16 vCPUs (AMD EPYC)."]}